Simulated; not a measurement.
{"material": "A free film of tetragonal (P4₂/nmc) ZrO2 with (101) faces, 6 layers of cations thick, at its crystal's own lattice, bare, doped with 1 × (2 Ga for Zr and 1 O vacancy) in the cell", "series": ["A free film of tetragonal (P4₂/nmc) ZrO2 with (101) faces, 6 layers of cations thick, at its crystal's own lattice, bare, doped with 1 × (a dopant's neutral group) in the cell. What changes is the dopant.", "A free film of a compound in the phase tetragonal (P4₂/nmc) with (101) faces, 6 layers of cations thick, at its crystal's own lattice, bare, doped with 1 × (2 Ga for the host's cation and 1 O vacancy) in the cell. What changes is the compound.", "A free film of ZrO2, 6 layers of cations thick, with 4 in each, at its crystal's own lattice, doped with 1 × (2 Ga for Zr and 1 O vacancy) in the cell. What changes is the phase and its face."], "method": "Plane-wave PAW DFT in VASP 6.6.1, with static nuclei and a 600 eV cutoff, on a neutral periodic film of Zr22Ga2O47 with 14 Å of vacuum and a dipole correction. It was cut from the crystal's r²SCAN+rVV10 structure (indexed on a cell of 3.595, 3.595 and 5.204 Å at 90.0°, 90.0° and 90.0°), with a face of 7.189 × 7.275 Å at 60.4°. Energies are on a 1×2 k-mesh that is shifted off Γ. Levels are on a 2×2 one with Γ, which can miss a band's edge, and so are HSE06's energies, as differences from r²SCAN+rVV10's. One-shot HSE06 is HSE06's energy and levels on r²SCAN+rVV10's orbitals, without self-consistency. There is no vibrational energy, substrate or electrode. The cell has 24 cation sites, 4 in each layer, so the dopants aren't dilute. At each depth the learned potential PET-MAD, with an electrostatic term of ours, searched their sites and surroundings, from the undoped film's r²SCAN+rVV10 structure. The dopants stay in the named layers of cations, or for an anion beside them, and anything that only balances their charge may lie about a layer further. The middle is only 2 layers under a face's, so it isn't the bulk. It is both central layers, which dopants may share, so the sign of the vacuum's step there can depend on which the search took. r²SCAN+rVV10 relaxed the lowest few, with every atom free and steps from PET-MAD, and the other functionals' values are single points on the lowest that keeps the phase, or failing that the lowest. For the solution energy the undoped film takes up 2 cations of β-Ga2O3 and gives off 2 cations of monoclinic ZrO2. By our own mark, a doped film keeps its phase if the bonds of the half of its cations that lie furthest from the dopants are, as vectors, within 0.16 Å of the undoped film's on average.", "known_errors": ["r²SCAN+rVV10's segregation energies, against 4 estimated from annealed surfaces (Y in ZrO2 and Al2O3, Ca in MgO and Mg in Al2O3): 143% off on average (our mark is 50%), and 3 are too large in size; 4 of 4 have the right sign. This missed our marks. Their trends across dopants, and the solution energies, are unchecked.", "The crystals' ionisation energies in HSE06, one-shot or self-consistent, against 9 from photoemission on oxides and GaN: 7% off on average (our mark is 10%), and 3 are too large in size; the changes between them are 71% off (mark 50%), and 24 of 27 go the right way. This missed our marks.", "A search with twice the effort, from another seed, found a lower form, by over 0.05 eV a cell, in 3 of 35 of the dopants' depths that keep their phase. The largest gain was 1.05 eV a cell, or 70% of their mean solution energy.", "In PBEsol, Quantum ESPRESSO's energies for each area differ from VASP's by 1.1% on average, in 82 of our bare films.", "On average over the 319 of our bare ZrO2 films that had both, one-shot HSE06 differs from self-consistent HSE06 by 0.2% in the energy for each area, +0.05 eV (+0.6%) in the ionisation energy and +0.12 eV (+2.4%) in the gap.", "A dopant's own empty level may be further off. One-shot gaps are wider than self-consistent ones by 10% in TiO2, 32% in CeO2, and within 5% of them in our other compounds that had both.", "A doped film often has several nearly tied forms, and which is lowest can change the vacuum's step by 1 eV, or as much as its whole size."], "doubts": ["Some of these results are doubtful; see the notes after them."], "thickness_at_the_crystal's_density_nm": 1.77, "segregation_energy_eV_per_Ga": {"about": "The film's energy with the dopants there, over that with them in its middle.", "in the top layer": {"r²SCAN+rVV10": -0.625, "r²SCAN": -0.64, "PBEsol": -0.529, "LDA": -0.466, "one-shot HSE06": -0.667, "methods_agree_on_the_sign": "yes"}, "in the second layer": {"r²SCAN+rVV10": -0.405, "r²SCAN": -0.404, "PBEsol": -0.33, "LDA": -0.28, "one-shot HSE06": -0.408, "methods_agree_on_the_sign": "yes"}}, "about_the_edges": "Against the vacuum beside each face. The film's own edges are its last filled and first empty levels, wherever in the film they lie.", "the_undoped_film's_own_edges_eV": {"r²SCAN+rVV10": {"top": {"ionisation_energy": 7.14, "electron_affinity": 2.93}, "bottom": {"ionisation_energy": 7.14, "electron_affinity": 2.93}, "gap": 4.21}, "one-shot HSE06": {"top": {"ionisation_energy": 7.88, "electron_affinity": 2.45}, "bottom": {"ionisation_energy": 7.88, "electron_affinity": 2.45}, "gap": 5.44}}, "about_the_sites": "Coordinations are Hoppe's effective ones, with their weighted bond lengths, and charges are Bader's. A vacancy's place is the undoped film's O site that is left over when the others are paired with the doped film's anions. Those often move so that two or more sites share the vacancy, and another of them, a few Å away, could then as well have been given.", "with_the_dopants": {"in the top layer": {"search": "PET-MAD relaxed 804 starts, of which 100 left the phase, and r²SCAN+rVV10 relaxed 4. Of PET-MAD's starts, 8 came from the forms that like dopants or hosts take. The others ended +0.00, +0.11 (out of the phase) and +0.21 eV from this one.", "r²SCAN+rVV10_change_in_the_bonds_far_from_them_A": 0.02, "that_change_in_each_layer_from_the_top_A": [0.74, 0.25, 0.07, 0.02, 0.01, 0.03], "solution_energy_eV_per_Ga": {"r²SCAN+rVV10": 0.396, "r²SCAN": 0.322, "PBEsol": 0.304, "LDA": 0.437, "one-shot HSE06": 0.253, "methods_agree_on_the_sign": "yes"}, "change_from_the_undoped_film_in_the_top's_vacuum_over_the_bottom's_eV": {"r²SCAN+rVV10": 0.14, "r²SCAN": 0.14, "PBEsol": 0.13, "LDA": 0.13}, "the_film's_own_edges_eV": {"r²SCAN+rVV10": {"top": {"ionisation_energy": 7.3, "electron_affinity": 3.29}, "bottom": {"ionisation_energy": 7.16, "electron_affinity": 3.15}, "gap": 4.01}, "one-shot HSE06": {"top": {"ionisation_energy": 8.04, "electron_affinity": 2.88}, "bottom": {"ionisation_energy": 7.9, "electron_affinity": 2.74}, "gap": 5.16}}, "r²SCAN+rVV10_sites": [{"what": "Ga", "depth_under_the_top_layer_A": 0.29, "coordination": 4.7, "bond_A": 1.917, "bader_charge_e": 1.95}, {"what": "Ga", "depth_under_the_top_layer_A": 0.07, "distances_to_those_before_A": [2.95], "coordination": 4.0, "bond_A": 1.894, "bader_charge_e": 1.86}, {"what": "O vacancy", "depth_under_the_top_layer_A": 0.64, "distances_to_those_before_A": [1.91, 3.95]}]}, "in the second layer": {"search": "PET-MAD relaxed 818 starts, of which 87 left the phase, and r²SCAN+rVV10 relaxed 3. Of PET-MAD's starts, 10 came from the forms that like dopants or hosts take. The others ended +0.03 and +0.03 eV from this one.", "r²SCAN+rVV10_change_in_the_bonds_far_from_them_A": 0.05, "that_change_in_each_layer_from_the_top_A": [0.64, 0.52, 0.17, 0.05, 0.03, 0.06], "solution_energy_eV_per_Ga": {"r²SCAN+rVV10": 0.616, "r²SCAN": 0.558, "PBEsol": 0.503, "LDA": 0.624, "one-shot HSE06": 0.513, "methods_agree_on_the_sign": "yes"}, "change_from_the_undoped_film_in_the_top's_vacuum_over_the_bottom's_eV": {"r²SCAN+rVV10": -0.2, "r²SCAN": -0.2, "PBEsol": -0.2, "LDA": -0.2}, "the_film's_own_edges_eV": {"r²SCAN+rVV10": {"top": {"ionisation_energy": 6.94, "electron_affinity": 2.78}, "bottom": {"ionisation_energy": 7.15, "electron_affinity": 2.98}, "gap": 4.17}, "one-shot HSE06": {"top": {"ionisation_energy": 7.69, "electron_affinity": 2.31}, "bottom": {"ionisation_energy": 7.89, "electron_affinity": 2.52}, "gap": 5.37}}, "r²SCAN+rVV10_sites": [{"what": "Ga", "depth_under_the_top_layer_A": 3.01, "coordination": 4.8, "bond_A": 1.943, "bader_charge_e": 1.98}, {"what": "Ga", "depth_under_the_top_layer_A": 2.76, "distances_to_those_before_A": [3.49], "coordination": 4.0, "bond_A": 1.905, "bader_charge_e": 1.96}, {"what": "O vacancy", "depth_under_the_top_layer_A": 1.91, "distances_to_those_before_A": [2.42, 4.12]}]}, "in the middle": {"search": "PET-MAD relaxed 926 starts, of which 783 left the phase, and r²SCAN+rVV10 relaxed 6. Of PET-MAD's starts, 11 came from the forms that like dopants or hosts take. The others ended -0.59 (out of the phase), +0.02 (out of the phase), +0.03 (out of the phase), +0.05 and +0.37 eV from this one.", "r²SCAN+rVV10_change_in_the_bonds_far_from_them_A": 0.14, "that_change_in_each_layer_from_the_top_A": [0.14, 0.16, 0.47, 0.36, 0.15, 0.13], "solution_energy_eV_per_Ga": {"r²SCAN+rVV10": 1.021, "r²SCAN": 0.963, "PBEsol": 0.833, "LDA": 0.903, "one-shot HSE06": 0.92, "methods_agree_on_the_sign": "yes"}, "change_from_the_undoped_film_in_the_top's_vacuum_over_the_bottom's_eV": {"r²SCAN+rVV10": -0.07, "r²SCAN": -0.07, "PBEsol": -0.06, "LDA": -0.05}, "the_film's_own_edges_eV": {"r²SCAN+rVV10": {"top": {"ionisation_energy": 7.08, "electron_affinity": 3.21}, "bottom": {"ionisation_energy": 7.16, "electron_affinity": 3.28}, "gap": 3.88}, "one-shot HSE06": {"top": {"ionisation_energy": 7.83, "electron_affinity": 2.77}, "bottom": {"ionisation_energy": 7.9, "electron_affinity": 2.84}, "gap": 5.06}}, "r²SCAN+rVV10_sites": [{"what": "Ga", "depth_under_the_top_layer_A": 9.21, "coordination": 3.9, "bond_A": 1.861, "bader_charge_e": 1.88}, {"what": "Ga", "depth_under_the_top_layer_A": 5.83, "distances_to_those_before_A": [5.36], "coordination": 4.0, "bond_A": 1.888, "bader_charge_e": 1.95}, {"what": "O vacancy", "depth_under_the_top_layer_A": 6.66, "distances_to_those_before_A": [2.57, 4.14]}]}}, "r²SCAN+rVV10_structure_with_the_dopants_in_the_top_layer": {"cell_A": [[7.189, 0.0, 0.0], [3.595, 6.325, 0.0], [0.0, 0.0, 30.9]], "fractional_positions": {"O": "0.6802 0.3198 0.7735; 0.1195 0.7583 0.7496; 0.6278 0.7605 0.7447; 0.2110 0.1024 0.7412; 0.3675 0.3634 0.7101; 0.7503 0.9991 0.7097; 0.7769 0.3933 0.7009; 0.9547 0.6217 0.6704; 0.4059 0.6517 0.6702; 0.4662 0.0424 0.6580; 0.9933 0.0497 0.6576; 0.6113 0.2824 0.6217; 0.1196 0.2901 0.6172; 0.6511 0.7110 0.6088; 0.1417 0.7104 0.6081; 0.7779 0.9483 0.5707; 0.2816 0.9401 0.5676; 0.8199 0.3691 0.5609; 0.3189 0.3793 0.5564; 0.9503 0.6041 0.5220; 0.4575 0.6037 0.5212; 0.4894 0.0333 0.5118; 0.9827 0.0329 0.5116; 0.1220 0.2647 0.4739; 0.6210 0.2644 0.4732; 0.1585 0.6929 0.4646; 0.6574 0.6971 0.4637; 0.2920 0.9249 0.4260; 0.7941 0.9242 0.4258; 0.8254 0.3591 0.4162; 0.3234 0.3589 0.4159; 0.4608 0.5855 0.3777; 0.9601 0.5856 0.3775; 0.4946 0.0220 0.3691; 0.9938 0.0237 0.3686; 0.6322 0.2489 0.3291; 0.1331 0.2488 0.3291; 0.1578 0.6884 0.3208; 0.6575 0.6883 0.3207; 0.2941 0.9116 0.2836; 0.7947 0.9116 0.2835; 0.8341 0.3472 0.2755; 0.3338 0.3481 0.2754; 0.9682 0.5728 0.2334; 0.4685 0.5727 0.2333; 0.4852 0.0199 0.2266; 0.9852 0.0198 0.2265", "Zr": "0.4798 0.5640 0.7366; 0.9319 0.1212 0.7366; 0.2988 0.4227 0.6456; 0.7995 0.9227 0.6372; 0.8079 0.4135 0.6370; 0.2931 0.9133 0.6327; 0.6362 0.7397 0.5409; 0.1390 0.7339 0.5407; 0.1361 0.2454 0.5407; 0.6358 0.2395 0.5399; 0.9734 0.0629 0.4451; 0.4749 0.5618 0.4450; 0.9747 0.5606 0.4447; 0.4744 0.0624 0.4446; 0.3131 0.8848 0.3501; 0.8133 0.8851 0.3501; 0.8122 0.3899 0.3485; 0.3119 0.3904 0.3484; 0.1587 0.2084 0.2570; 0.6585 0.2084 0.2570; 0.6416 0.7230 0.2533; 0.1414 0.7234 0.2533", "Ga": "0.9041 0.7081 0.7287; 0.4644 0.0661 0.7217"}}, "notes_on_the_results": {"doubts": ["The film with the dopants in the middle is only metastable. Another, in which the bonds far from them change by 0.40 Å, lies 0.59 eV a cell lower in r²SCAN+rVV10. No barrier towards the lower film was calculated, so this one may only rest on a shoulder on the way there.", "The undoped film may have such a lower form too, whether or not its own record has found one, so this doesn't show that the dopants cause it."]}, "run_times": ["a crystal's r²SCAN+rVV10 relaxation in VASP, with steps from PET-MAD, 3 runs (10 to 12 atoms): 274 to 542 s each on 16 vCPUs (AMD EPYC).", "a search of the faces with the learned potential PET-MAD, 2 runs (72 atoms): 197 to 273 s each on 16 vCPUs (Intel Xeon).", "a film's r²SCAN+rVV10 relaxation in VASP, with steps from PET-MAD, 20 runs (71 to 72 atoms): 801 to 2,647 s each on 16 vCPUs (AMD EPYC, Intel Xeon).", "a search of the dopants' sites with the learned potential PET-MAD, 12 runs (71 atoms): 331 to 786 s each on 32 vCPUs (AMD EPYC, Intel Xeon).", "a search of the dopants' sites with the learned potential PET-MAD, 5 runs (71 atoms): 79 to 183 s each on 8 vCPUs (AMD EPYC, Intel Xeon).", "a film's single points in VASP, in r²SCAN+rVV10, r²SCAN, PBEsol and the LDA, with Bader's charges by critic2, 4 runs (71 to 72 atoms): 1,569 to 3,317 s each on 16 vCPUs (AMD EPYC, Intel Xeon).", "a film's one-shot HSE06 single point in VASP, after one in r²SCAN+rVV10, 4 runs (71 to 72 atoms): 1,064 to 1,805 s each on 32 vCPUs (AMD EPYC, Intel Xeon).", "a crystal's single points in VASP, in r²SCAN+rVV10, r²SCAN, PBEsol and the LDA, with Bader's charges by critic2 (12 atoms): 263 s on 8 vCPUs (AMD EPYC).", "a crystal's one-shot HSE06 single point in VASP, after one in r²SCAN+rVV10, 3 runs (10 to 12 atoms): 197 to 312 s each on 8 vCPUs (AMD EPYC).", "a crystal's single points in VASP, in r²SCAN+rVV10, r²SCAN, PBEsol and the LDA, with Bader's charges by critic2, 2 runs (10 to 12 atoms): 179 to 196 s each on 16 vCPUs (AMD EPYC)."]}